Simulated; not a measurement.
{"formula": "Nb4GeB2As", "space_group": "P-6m2", "property": "electric field gradients and quadrupole couplings", "method": {"name": "r²SCAN", "program": "dft", "known_error": "In our tests on 74 crystals, 83 quadrupole couplings of various elements lay typically 10% from the measured ones, and within 25% four times in five, though small ones can be far off."}, "notes": ["The gradients are for atoms at rest. Vzz is the tensor's principal value of largest size. A coupling is the size of eQVzz/h, for the isotope's tabulated quadrupole moment Q (Stone, IAEA, INDC(NDS)-0833, 2021). A site's number counts its element's sites in the structure's order.", "At Nb1, Nb2, Ge and B, a coarser mesh of k-points may change the gradient by up to a quarter, or by 0.04 × 10²¹ V/m² where it is small."], "values": {"sites": {"Nb1": {"Vzz_1e21_V_per_m2": -1.81, "asymmetry": 0.0, "isotope": "93Nb", "quadrupole_coupling_size_MHz": 14.0, "highest_NQR_line_MHz": 2.34}, "Nb2": {"Vzz_1e21_V_per_m2": -0.91, "asymmetry": 0.0, "isotope": "93Nb", "quadrupole_coupling_size_MHz": 7.07, "highest_NQR_line_MHz": 1.18}, "Ge": {"Vzz_1e21_V_per_m2": -14.6, "asymmetry": 0.0, "isotope": "73Ge", "quadrupole_coupling_size_MHz": 69.2, "highest_NQR_line_MHz": 11.5}, "B": {"Vzz_1e21_V_per_m2": -0.07, "asymmetry": 0.0, "isotope": "11B", "quadrupole_coupling_size_MHz": 0.07, "highest_NQR_line_MHz": 0.035}, "As": {"Vzz_1e21_V_per_m2": -5.26, "asymmetry": 0.0, "Vzz_axis": "along c", "isotope": "75As", "quadrupole_coupling_size_MHz": 39.5, "highest_NQR_line_MHz": 19.8}}}, "structure": {"cell": {"a": 3.343, "c": 12.327}, "sites": [["Nb", "2g", 0, 0, 0.3534], ["Nb", "2h", "1/3", "2/3", 0.1552], ["Ge", "1a", 0, 0, 0], ["B", "2i", "2/3", "1/3", 0.2528], ["As", "1d", "1/3", "2/3", 0.5]], "relaxed_in": "r²SCAN", "starting_structure": "a calculated one from the Open Quantum Materials Database"}, "ground_state": {"method": "r²SCAN", "program": "dft", "energy_above_hull_meV_per_atom": 63, "magnetic_order": "none"}, "notes_on_the_results": {"notes": ["By Löwdin's projections, As's p orbital along the axis of Vzz holds 1.25 electrons, and the two across it 1.17 each on average. These counts move charge from anions to cations, so they compare only between sites with like neighbours, and to about 0.03 electron. In our tests an imbalance of under 0.2 electron followed the gradient poorly."]}, "run_times": {"this_property": ["r²SCAN single point with electric field gradients (8 atoms, 4,032 k-points): 14 s on 16 vCPUs (AMD EPYC).", "r²SCAN single point with electric field gradients (8 atoms, 2,166 k-points): 34 s on 4 vCPUs (AMD EPYC).", "r²SCAN single point (8 atoms, 900 k-points): 23 s on 4 vCPUs (AMD EPYC).", "Together these used 7.5 vCPU-minutes."]}}